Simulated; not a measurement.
{"material": "amorphous SiO₂/largely crystalline HfO₂ with an oxide layer of 75% Ca and 25% Na", "family": "dipole layers between amorphous silica and largely crystalline hafnia", "design": {"dopant": "Ca", "codopant": "Na", "share": 25}, "added_cations_1e14_per_cm2": {"Ca": 5.44, "Na": 1.81}, "method": "Learned potentials made this structure. NEP89 quenched the two films, and PET-MAD relaxed them, and then, with every mass set to 25 u, melted the middle of the stack at 5000 K, held it at 3200 K for 4.5 ps, cooled it to 1400 K in 9 ps and then to 100 K, and relaxed it. r²SCAN at 500 eV (PAW, Γ point, dipole correction) then relaxed it for up to 12 steps, towards 0.12 eV/Å. Atoms tagged 0 stayed where the potentials put them, and those tagged 2 moved as one body. The undoped stacks' and crystalline oxides' values were calculated beforehand in the DFT code, with the same PAW files. A threshold shift is the vacuum step of a blank, which is the same stack with a layer of HfO₂, less this stack's.", "check_against_measurements": "This method missed its check: for six elements, differences between mean shifts were 0.32 V off, where 0.25 was allowed and predicting no change gives 0.44. That supports a large change's direction, and not its size. The other quantities are unchecked. No measured shift was compared for Ca. No measured shift was compared for Na.", "limits": "There is no silicon channel, gate metal or fixed charge, and the layer was put at the interface by hand. The potentials have no explicit long-range electrostatics. PET-MAD's energies favour large dipoles more than r²SCAN's do, so it probably exaggerates differences between layers. The slab's free faces can set its gap. The melt's height is fixed by an assumed volume for each oxide, which the added thickness mostly repeats.", "note": "This is one small glass. Its step scatters from glass to glass by 0.6 to 1.2 V, depending on the layer, so only the mean of many is a prediction. A state's shares are as the DFT code divides it among the atoms, and another division would give other shares.", "zero_of_the_shifts": "The blank only adds HfO₂ to HfO₂, which should shift nothing, yet its vacuum step lies 0.26 ± 0.05 V from that of the stack with no layer, for an unknown cause. So the zero of these shifts is unsure by about that much, and those from the blank were mostly more negative than the measured ones.", "threshold_shift_of_all_cells_V": {"mean": -1.138, "standard_error": 0.086, "cells": 128, "mean_from_the_stack_with_no_layer": -0.874}, "r2SCAN": {"vacuum_step_hafnia_less_silica_eV": -1.352, "slab_gap_eV": 3.86, "highest_filled_state_shares": {"O": 0.95, "Si": 0.04, "Hf": 0.0, "Ca": 0.01, "Na": 0.0}, "lowest_empty_state_shares": {"O": 0.4, "Si": 0.0, "Hf": 0.6, "Ca": 0.0, "Na": 0.0}, "threshold_shift_V": -0.325, "largest_force_left_eV_per_angstrom": 0.104, "dopants": {"Ca": {"effective_coordination_number": 4.78, "oxygen_bond_angstrom": 2.366, "share_of_its_oxygens_on_Si": 0.64, "share_of_its_oxygens_on_Hf": 0.5}, "Na": {"effective_coordination_number": 4.54, "oxygen_bond_angstrom": 2.41, "share_of_its_oxygens_on_Si": 0.67, "share_of_its_oxygens_on_Hf": 0.44}}, "Si_O_Si_bridges": 42, "oxygens_on_one_Si": 12, "O_O_bonds": 0}, "structure_from_the_learned_potentials": {"cell_angstrom": [10.5, 10.5, 28.0], "elements": "O O O O Si O O Si Si Si O O Si O O O O Si Si O O O O O Si Si O Si O O O O O Si Si Si O Si Si Si Si O O O O O O Si O O O O O O O O O O Si Si Si O O Si O O Si O O O Si O O O Hf O O Hf O O O Hf O O Hf O Hf Hf O O O O Hf Hf Hf O O O Hf Hf O O O O O O O Hf Hf Hf Hf O O Hf Hf O O O O Hf O O Hf Hf O Hf O Hf O O O Hf O O O O O O Hf O O O O O O Ca O O Ca Ca Na O O Na O Ca Ca Ca O", "tags": "010010111110011101101110100110101000000001110010011010100001000001101110212112121222212221121112211222222211111112221111121121121212121222221211111111111111111", "positions_angstrom": [[6.782, 2.084, 7.415], [8.799, 8.88, 10.654], [2.41, 1.189, 8.212], [6.141, 0.869, 5.175], [2.534, 7.273, 11.582], [6.708, 7.78, 6.443], [5.851, 6.214, 12.498], [0.68, 1.337, 11.961], [0.204, 5.733, 9.734], [7.756, 0.724, 14.08], [2.047, 8.602, 12.383], [4.824, 8.987, 5.296], [7.979, 6.825, 6.862], [0.573, 4.522, 13.397], [4.925, 5.713, 10.004], [1.458, 6.689, 10.35], [10.348, 5.186, 8.097], [2.358, 0.491, 9.64], [8.294, 7.574, 9.813], [9.706, 1.882, 7.817], [1.138, 1.214, 10.408], [7.8, 0.087, 12.537], [9.32, 6.414, 10.249], [5.014, 4.557, 7.612], [4.73, 2.123, 10.433], [10.426, 5.354, 6.481], [1.465, 5.712, 6.03], [10.016, 4.159, 12.159], [2.116, 9.422, 9.273], [2.702, 5.34, 8.307], [0.261, 4.411, 10.718], [10.083, 3.88, 5.925], [10.069, 2.501, 12.288], [9.359, 0.531, 8.652], [7.016, 2.098, 5.802], [4.957, 0.007, 5.903], [5.346, 5.989, 5.353], [6.513, 0.741, 8.272], [1.21, 9.049, 7.935], [5.143, 7.518, 5.963], [9.977, 2.309, 6.271], [6.747, 7.434, 10.27], [10.34, 10.429, 12.263], [8.599, 4.738, 12.531], [9.336, 6.486, 5.986], [7.905, 10.429, 8.29], [3.67, 0.81, 10.542], [2.366, 6.455, 7.18], [0.948, 1.643, 5.936], [6.311, 0.25, 14.69], [5.98, 1.36, 9.678], [7.331, 5.355, 7.051], [1.917, 1.56, 12.913], [8.602, 1.874, 5.462], [3.974, 3.371, 9.639], [1.222, 7.476, 7.726], [6.362, 3.542, 5.402], [3.753, 7.246, 6.826], [2.174, 0.802, 6.616], [5.435, 6.832, 11.07], [5.979, 4.816, 6.332], [10.334, 9.829, 8.211], [5.356, 10.391, 7.501], [4.13, 4.898, 8.928], [1.809, 9.721, 6.588], [4.113, 7.818, 11.104], [0.454, 5.632, 14.632], [3.577, 0.885, 5.796], [9.103, 0.878, 10.225], [5.061, 2.594, 11.915], [8.926, 10.285, 11.419], [8.545, 7.534, 8.181], [7.591, 5.376, 20.998], [0.289, 1.602, 16.862], [2.339, 6.495, 21.295], [6.168, 3.545, 17.878], [2.878, 6.046, 12.551], [9.341, 1.243, 21.296], [7.686, 6.197, 17.188], [7.589, 7.902, 20.806], [4.174, 9.381, 16.848], [4.089, 3.911, 22.395], [4.081, 2.654, 20.812], [5.839, 7.867, 22.758], [2.339, 1.246, 21.296], [9.85, 4.831, 15.624], [5.841, 6.493, 21.29], [4.088, 9.16, 22.393], [2.342, 5.061, 22.825], [3.829, 1.615, 16.881], [9.038, 3.661, 18.392], [0.586, 7.901, 20.809], [7.691, 7.873, 18.601], [2.522, 0.035, 16.793], [4.165, 2.531, 18.574], [5.842, 5.059, 22.818], [0.587, 2.652, 20.814], [5.837, 6.614, 19.093], [5.693, 5.394, 17.255], [5.84, 1.244, 21.295], [9.34, 2.616, 22.767], [2.337, 7.868, 22.764], [5.839, 10.308, 22.821], [2.34, 10.31, 22.823], [4.089, 0.129, 21.003], [7.589, 2.651, 20.811], [4.098, 6.776, 17.028], [9.585, 5.385, 17.6], [7.521, 2.276, 18.669], [0.447, 2.53, 18.631], [4.187, 8.165, 18.598], [2.463, 9.332, 18.674], [9.348, 9.16, 18.813], [0.589, 9.157, 22.394], [7.59, 9.156, 22.392], [9.34, 10.306, 22.823], [2.395, 6.796, 19.121], [6.049, 9.047, 18.401], [0.555, 6.832, 17.278], [9.316, 10.459, 17.155], [9.342, 6.618, 19.208], [7.59, 0.127, 21.004], [2.337, 5.703, 17.358], [6.118, 9.462, 16.229], [9.339, 7.865, 22.761], [0.704, 8.274, 18.674], [2.292, 1.728, 19.081], [7.591, 3.91, 22.391], [5.748, 1.416, 19.238], [9.338, 5.059, 22.821], [7.565, 1.056, 17.117], [0.59, 3.908, 22.398], [0.622, 9.5, 16.925], [5.838, 2.619, 22.763], [0.967, 4.34, 17.994], [0.59, 0.125, 21.003], [0.592, 5.374, 21.005], [2.338, 2.618, 22.768], [9.341, 6.493, 21.292], [4.081, 7.904, 20.809], [9.366, 1.255, 19.124], [4.088, 5.378, 21.004], [5.984, 7.907, 15.119], [1.949, 5.645, 15.334], [9.108, 0.221, 14.927], [7.785, 6.604, 14.706], [2.425, 10.159, 14.916], [7.768, 2.338, 14.149], [6.58, 3.954, 12.895], [10.001, 2.559, 14.838], [2.712, 3.843, 12.185], [10.214, 7.009, 14.286], [5.841, 4.996, 15.306], [5.94, 2.396, 15.748], [3.809, 4.388, 17.884], [4.286, 6.503, 14.3], [0.576, 9.096, 14.145], [3.447, 10.411, 12.924], [8.03, 8.838, 16.72]]}, "structure_after_r2SCAN": {"cell_angstrom": [10.5, 10.5, 28.0], "elements": "O O O O Si O O Si Si Si O O Si O O O O Si Si O O O O O Si Si O Si O O O O O Si Si Si O Si Si Si Si O O O O O O Si O O O O O O O O O O Si Si Si O O Si O O Si O O O Si O O O Hf O O Hf O O O Hf O O Hf O Hf Hf O O O O Hf Hf Hf O O O Hf Hf O O O O O O O Hf Hf Hf Hf O O Hf Hf O O O O Hf O O Hf Hf O Hf O Hf O O O Hf O O O O O O Hf O O O O O O Ca O O Ca Ca Na O O Na O Ca Ca Ca O", "tags": "010010111110011101101110100110101000000001110010011010100001000001101110212112121222212221121112211222222211111112221111121121121212121222221211111111111111111", "positions_angstrom": [[6.782, 2.084, 7.415], [8.907, 8.801, 10.568], [2.41, 1.189, 8.212], [6.141, 0.869, 5.175], [2.506, 7.06, 11.48], [6.708, 7.78, 6.443], [5.929, 6.152, 12.437], [0.682, 1.169, 11.953], [0.116, 5.607, 9.708], [7.56, 0.372, 13.928], [1.906, 8.318, 12.287], [4.824, 8.987, 5.296], [7.979, 6.825, 6.862], [0.626, 4.457, 13.01], [4.956, 5.753, 9.934], [1.391, 6.507, 10.3], [10.348, 5.186, 8.097], [2.373, 0.448, 9.616], [8.288, 7.519, 9.798], [9.706, 1.882, 7.817], [1.137, 1.107, 10.404], [7.678, -0.123, 12.351], [9.242, 6.307, 10.248], [5.014, 4.557, 7.612], [4.714, 2.092, 10.422], [10.426, 5.354, 6.481], [1.465, 5.712, 6.03], [9.943, 3.955, 11.993], [2.147, 9.382, 9.254], [2.702, 5.34, 8.307], [0.067, 4.184, 10.507], [10.083, 3.88, 5.925], [10.055, 2.317, 12.256], [9.359, 0.531, 8.652], [7.016, 2.098, 5.802], [4.957, 0.007, 5.903], [5.346, 5.989, 5.353], [6.513, 0.741, 8.272], [1.21, 9.049, 7.935], [5.143, 7.518, 5.963], [9.977, 2.309, 6.271], [6.741, 7.489, 10.275], [10.291, 10.298, 12.245], [8.539, 4.502, 12.456], [9.336, 6.486, 5.986], [7.905, 10.429, 8.29], [3.681, 0.764, 10.502], [2.366, 6.455, 7.18], [0.948, 1.643, 5.936], [6.091, -0.138, 14.434], [5.984, 1.36, 9.678], [7.331, 5.355, 7.051], [1.903, 1.321, 12.934], [8.602, 1.874, 5.462], [3.994, 3.367, 9.641], [1.222, 7.476, 7.726], [6.362, 3.542, 5.402], [3.753, 7.246, 6.826], [2.174, 0.802, 6.616], [5.448, 6.815, 11.055], [5.979, 4.816, 6.332], [10.334, 9.829, 8.211], [5.356, 10.391, 7.501], [4.13, 4.898, 8.928], [1.809, 9.721, 6.588], [4.093, 7.775, 11.13], [0.385, 5.31, 14.38], [3.577, 0.885, 5.796], [9.1, 0.85, 10.222], [4.983, 2.514, 11.928], [8.914, 10.192, 11.344], [8.545, 7.534, 8.181], [7.444, 4.686, 20.625], [0.262, 0.942, 16.551], [2.193, 5.805, 20.922], [6.022, 2.916, 17.48], [2.973, 5.792, 12.324], [9.195, 0.554, 20.923], [7.558, 5.576, 16.805], [7.442, 7.212, 20.433], [4.063, 8.935, 16.688], [3.943, 3.221, 22.022], [3.934, 1.965, 20.439], [5.693, 7.178, 22.385], [2.192, 0.556, 20.923], [9.877, 4.306, 15.267], [5.695, 5.804, 20.917], [3.942, 8.47, 22.02], [2.196, 4.371, 22.452], [3.681, 1.1, 16.52], [8.906, 2.964, 17.867], [0.44, 7.212, 20.436], [7.557, 7.215, 18.242], [2.34, -0.477, 16.607], [4.037, 1.949, 18.22], [5.696, 4.37, 22.446], [0.441, 1.962, 20.441], [5.718, 5.961, 18.736], [5.548, 4.804, 16.922], [5.694, 0.554, 20.922], [9.194, 1.926, 22.394], [2.19, 7.178, 22.391], [5.693, 9.618, 22.448], [2.194, 9.62, 22.45], [3.942, -0.561, 20.63], [7.442, 1.962, 20.438], [3.967, 6.229, 16.71], [9.433, 4.76, 17.21], [7.353, 1.648, 18.293], [0.314, 1.917, 18.281], [4.051, 7.578, 18.274], [2.283, 8.696, 18.385], [9.201, 8.504, 18.521], [0.443, 8.467, 22.02], [7.444, 8.466, 22.019], [9.194, 9.617, 22.45], [2.249, 6.162, 18.78], [5.942, 8.423, 18.162], [0.404, 6.202, 16.958], [9.183, 9.822, 16.891], [9.186, 5.93, 18.85], [7.444, -0.563, 20.632], [2.212, 5.102, 17.042], [5.997, 9.107, 16.074], [9.192, 7.175, 22.388], [0.553, 7.626, 18.34], [2.164, 1.049, 18.691], [7.445, 3.22, 22.018], [5.588, 0.792, 18.871], [9.192, 4.369, 22.448], [7.33, 0.31, 16.855], [0.444, 3.218, 22.025], [0.459, 8.871, 16.607], [5.692, 1.929, 22.39], [0.851, 3.713, 17.651], [0.444, -0.565, 20.63], [0.445, 4.684, 20.632], [2.192, 1.929, 22.395], [9.195, 5.803, 20.918], [3.935, 7.214, 20.436], [9.219, 0.618, 18.745], [3.942, 4.688, 20.631], [5.825, 7.582, 14.936], [1.899, 5.294, 15.036], [8.887, -0.25, 14.724], [7.669, 6.455, 14.335], [2.327, 9.656, 14.736], [7.63, 1.976, 14.084], [6.533, 3.758, 12.873], [9.876, 2.062, 14.663], [2.737, 3.585, 12.281], [10.076, 6.677, 14.17], [5.598, 4.515, 14.971], [5.514, 1.98, 15.289], [3.698, 3.817, 17.563], [4.179, 6.223, 14.17], [0.438, 8.733, 13.977], [3.391, 10.017, 12.826], [7.904, 8.235, 16.406]]}, "run_times": ["melt and quench of 2 cells with the learned potential PET-MAD, 64 runs (159 atoms): 2,047 to 5,089 s each on 4 vCPUs (AMD EPYC, Intel Xeon).", "r²SCAN relaxation, 128 runs (159 atoms): 94 to 1,174 s each on 16 vCPUs (AMD EPYC, Intel Xeon).", "HSE06 single point, 4 runs (159 atoms): 416 to 817 s each on 16 vCPUs (AMD EPYC, Intel Xeon)."]}